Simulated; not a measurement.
{"formula": "Sr2Pd6As5", "space_group": "I4/mmm", "property": "plasma frequency and Fermi velocity", "method": {"name": "r²SCAN", "program": "The DFT code and BoltzTraP2 26.3.1", "known_error": "In our tests on 28 metals, its plasma frequencies missed the measured ones by 13% in the median and were mostly too high, most of all in the magnets Fe and FeSn, at 1.7 and 2.6 times the measured."}, "notes": ["BoltzTraP2 interpolated the bands from 572 irreducible k-points. The sums over the Fermi surface are at 300 K, without spin–orbit coupling. The plasma frequency is Drude's, unscreened. All electrons are taken to have one mean free path λ, which isn't calculated. Correlations that make electrons heavier are left out."], "values": {"plasma_frequency_eV": 4.27, "rms_fermi_velocity_1e5_m_per_s": 5.27, "resistivity_times_mean_free_path_1e-16_ohm_m2": 14.9, "lowest_plasma_frequency_eV": 3.62, "highest_plasma_frequency_eV": 4.56, "resistivity_times_mean_free_path_along_best_axis_1e-16_ohm_m2": 13.4, "resistivity_times_mean_free_path_along_worst_axis_1e-16_ohm_m2": 19.3}, "structure": {"cell": {"a": 4.345, "c": 26.367}, "sites": [["Sr", "4e", 0, 0, 0.1524], ["Pd", "4d", 0, 0.5, 0.25], ["Pd", "8g", 0, 0.5, 0.0539], ["As", "2a", 0, 0, 0], ["As", "4e", 0, 0, 0.3008], ["As", "4e", 0, 0, 0.3971]], "relaxed_in": "r²SCAN", "starting_structure": "a calculated one, made by putting other elements into a structure from the Materials Project or the Crystallography Open Database and relaxing it with the learned potential PET-OMat"}, "ground_state": {"method": "r²SCAN", "program": "dft", "energy_above_hull_meV_per_atom": 33, "magnetic_order": "none"}, "notes_on_the_results": {"notes": ["The plasma frequency is 4.56 eV in the ab plane and 3.62 along c, with a root mean square of 4.27. On their own k-mesh, these sums have 0.48 states per eV and atom at the Fermi level.", "The resistivity times λ is 13.4 × 10⁻¹⁶ Ω m² in the ab plane and 19.3 along c, with a harmonic mean of 14.9."]}, "run_times": {"this_property": ["r²SCAN single point with band energies, 7 runs (13 atoms, 243 k-points): from 16 s (bands at 108 k-points) to 36 s (bands at 320 k-points) on 16 vCPUs, summing to 3.0 min.", "BoltzTraP2, band interpolation and Boltzmann transport, 4 runs (13 atoms, 7 bands): from 4 s (40 irreducible k-points) to 7 s (572 irreducible k-points) on 4 vCPUs (AMD EPYC), summing to 20 s.", "Together these used 49 vCPU-minutes."]}}